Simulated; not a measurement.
{"formula": "Ba2ZrS4", "space_group": "I4/mmm", "property": "vacancy", "of": {"defect": "Ba vacancy", "charge": 0}, "method": {"name": "r²SCAN+rVV10 supercell, relaxed in a fixed cell", "program": "dft", "known_error": "In 25 pure metals the vacancy's energy was 0.3 eV from the measured one on average and up to 1.1 eV off, and five vacancies other than O's in compounds with a gap were 0.2 to 1.1 eV too low; no alloy or metallic compound was checked, and of magnetic compounds only two oxides, whose O vacancies were 0.3 and 0.9 eV too high."}, "notes": ["It is in a supercell of 63 atoms that repeats every 13.1 Å.", "In the compound the chemical potential of Ba is at most its element's, and wherever it is lower, the vacancy costs less by as much.", "Only the neutral defect was calculated, though in a crystal with a gap a charged one may cost less."], "caution": "Some of these results are doubtful; see the notes after them.", "values": {"formation_energy_with_its_atom_put_in_its_element_eV": 6.92, "element_as": "bcc Ba (space group Im-3m)", "change_of_net_moment_muB": 0.0}, "structure": {"cell": {"a": 4.959, "c": 15.761}, "sites": [["Ba", "4e", 0, 0, 0.3582], ["Zr", "2a", 0, 0, 0], ["S", "4c", 0, 0.5, 0], ["S", "4e", 0, 0, 0.1636]], "relaxed_in": "r²SCAN+rVV10", "starting_structure": "a calculated one from the Materials Project"}, "ground_state": {"method": "r²SCAN+rVV10", "program": "dft", "energy_above_hull_meV_per_atom": 0, "magnetic_order": "none"}, "notes_on_the_results": {"notes": ["With no atom moved, it would take 8.39 eV in a run without spin, and perhaps far less with spin.", "Relaxing moves the nearest atoms: 9 S by between 0.95 Å inwards and 0.32 Å outwards. That counts only the distance from the site, and the whole move is up to 2.52 Å. The distances that shorten by 0.4 Å or more, to under 3.6 Å, are 1 Ba–S from 3.52 to 3.02 Å and 1 S–S from 4.44 to 2.09 Å.", "The crystal's gap in r²SCAN+rVV10 is 0.89 eV, and the vacancy leaves 2.0 electrons in it, about 0.4 eV above the valence band. Further filled levels lie up to about 0.2 eV above the valence band.", "A learned potential (PET-OMat) gave DFT its first guess. It also pushed the atoms around this vacancy to look for other minima, and the lowest that it reached in that way led DFT to the form that counts. Such a search can miss a still lower one. Three further starting structures for DFT had a new bond between two of the vacancy's anions. Those gave no clearly lower form. Also relaxed: the same site from a starting structure with bonded anions, 0.14 eV higher (its largest move is S's 1.48 Å and its shortest new contact is S–S at 2.09 Å); the same site from its first guess, 0.83 eV higher (its largest move is S's 0.36 Å); the same site from a starting structure with bonded anions, 1.14 eV higher (its largest move is S's 1.05 Å and its shortest new contact is S–S at 2.11 Å).", "The remaining notes are on the crystal's structure and ground state.", "At its size, the gap in r²SCAN+rVV10 is typically 20 to 40% too narrow, by our tests, and can be under half the real one."]}, "run_times": {"this_property": ["The learned potential PET-OMat, relaxations of a supercell with a vacancy (62 atoms, 1 defect position): 49 s on 16 vCPUs (AMD EPYC).", "r²SCAN+rVV10 relaxation in a fixed cell, 7 runs (2×2×2 k-mesh): from 22 s (62 atoms, 4 steps) to 75 s (62 atoms, 14 steps) on 16 vCPUs (AMD EPYC), summing to 5.4 min.", "r²SCAN+rVV10 single point, 15 runs (62 atoms): from 15 s (2×2×2 k-mesh) to 65 s (3×3×3 k-mesh) on 16 vCPUs (AMD EPYC), summing to 9.7 min.", "r²SCAN+rVV10 single point (7 atoms, 72 k-points): 5 s on 4 vCPUs (Intel Xeon Platinum 8488C).", "Together these used 4.3 vCPU-hours.", "Its runs, timed or not, include those on the perfect crystal, but not any shared ones behind its element's energy."]}}